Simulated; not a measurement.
{"material": "amorphous Y₀.₆Zn₀.₄O₁.₃ on InAs", "family": "amorphous insulators on silicon, germanium and other cubic channels", "design": {"channel": "InAs", "host": "Y", "guest": "Zn", "share": 0.4, "nitrogen": 0}, "what": "one cell of amorphous Y₀.₆Zn₀.₄O₁.₃", "formula": "Y28Zn19O61", "method": "Quenched from the melt with the learned potential PET-MAD, which also gave the vibrations, and relaxed with its cell in r²SCAN (our DFT code). The gap with vibrations is from one snapshot, so its difference from the gap at rest is noisy. A gap is at Γ. It passes over one filled level for every 20 anions, and up to as many empty ones that are spread over fewer than ten atoms. The optical permittivity is from r²SCAN in VASP.", "check_against_measurements": {"summary": "This method failed its check, against internal photoemission from one group on 12 channels and photoemission from seven groups on silicon. Between channels, a change in the insulator's conduction edge over the channel's valence edge was 0.68 eV off (root mean square), where 0.5 was allowed and predicting no change gives 0.70. A change of insulator was 0.69 eV off for electrons, against 0.64, and 0.87 for holes, against 0.92. Without silica, both were about twice as far off as predicting no change. Against internal photoemission, the conduction edges of insulators other than silica lay 0.5 eV too low on silicon, on average, and 0.5 eV too high on germanium. Barriers for holes were 0.7 eV too high on average, and Al₂O₃'s and HfO₂'s on silicon 0.9 to 2.3 eV too high. Nine of the alloy channels weren't compared, SiGe among them. The channel's gap, which the barrier for electrons subtracts, is unchecked, as are the density, the permittivity and the bonds.", "properties": {}}, "caveats": ["By our own rule, a cell is partly crystallised if its cations' strongest Bragg peak is over half a perfect crystal's. Glassy ones have 0.15 to 0.4 of it, and some lie between.", "The hybrid's gaps of these glasses can miss those of real films by about 2 eV either way. Silica's is 9.9 eV against a measured 8.9 (Afanas'ev and Stesmans, 2000)."], "quench_ps": 14.4, "partly_crystallised": false, "density_g_cm3": 4.995, "optical_permittivity_zz": 3.685, "gap_ev": {"r2scan": 3.076, "hse06": 4.174, "dielectric_dependent_pbe0": 5.104, "dielectric_dependent_pbe0_with_vibrations": 5.033}, "cations": {"Y": {"anions_around": 6.179, "median_bond_angstrom": 2.28}, "Zn": {"anions_around": 3.895, "median_bond_angstrom": 1.97}}, "largest_force_left_ev_angstrom": 0.036, "structure_from_learned_potential": {"lattice_angstrom": [[11.61, 0.0, 0.0], [0.0, 11.61, 0.0], [0.0, 0.0, 11.61]], "sites_fractional": [["Y", 0.948, 0.3741, 0.4707], ["O", 0.3434, 0.3523, 0.6753], ["O", 0.3016, 0.9282, 0.9211], ["Y", 0.1705, 0.7013, 0.7907], ["Zn", 0.71, 0.2123, 0.8611], ["O", 0.8741, 0.9856, 0.6402], ["O", 0.2848, 0.508, 0.1127], ["Zn", 0.5869, 0.4605, 0.2255], ["O", 0.2919, 0.2352, 0.1383], ["O", 0.0195, 0.0486, 0.8586], ["O", 0.0913, 0.2877, 0.5656], ["O", 0.3719, 0.0666, 0.6777], ["O", 0.6038, 0.2544, 0.5709], ["O", 0.3544, 0.5948, 0.4052], ["Zn", 0.4991, 0.6885, 0.3732], ["Y", 0.4398, 0.6729, 0.0393], ["Zn", 0.9315, 0.9188, 0.7831], ["O", 0.0827, 0.2789, 0.8055], ["Y", 0.3827, 0.3733, 0.0283], ["Y", 0.2102, 0.1613, 0.4681], ["O", 0.8938, 0.5319, 0.3646], ["Y", 0.7345, 0.829, 0.4968], ["Y", 0.9943, 0.1635, 0.6756], ["Zn", 0.657, 0.2769, 0.4054], ["Zn", 0.1181, 0.0135, 0.2132], ["Zn", 0.992, 0.6388, 0.4536], ["O", 0.8406, 0.2232, 0.7613], ["Y", 0.4189, 0.247, 0.2884], ["O", 0.6081, 0.3415, 0.8188], ["O", 0.7714, 0.5834, 0.8532], ["O", 0.6125, 0.7616, 0.0236], ["O", 0.2633, 0.4367, 0.8826], ["Y", 0.7361, 0.1178, 0.6202], ["Y", 0.2764, 0.7267, 0.5231], ["O", 0.2698, 0.5826, 0.6515], ["Zn", 0.1242, 0.263, 0.1677], ["O", 0.509, 0.6186, 0.2144], ["O", 0.8654, 0.7116, 0.5652], ["O", 0.0265, 0.518, 0.571], ["Y", 0.6819, 0.4577, 0.9627], ["Y", 0.6424, 0.9613, 0.9225], ["O", 0.6144, 0.0913, 0.7751], ["Y", 0.1521, 0.429, 0.6824], ["Y", 0.0158, 0.9106, 0.5215], ["Y", 0.1206, 0.5249, 0.0023], ["Zn", 0.7871, 0.9177, 0.2627], ["O", 0.295, 0.8274, 0.6829], ["Y", 0.4693, 0.2195, 0.7269], ["O", 0.0286, 0.1253, 0.1103], ["O", 0.8634, 0.9291, 0.4083], ["Zn", 0.7581, 0.5566, 0.4662], ["Y", 0.6875, 0.7038, 0.1973], ["Y", 0.2094, 0.9808, 0.7536], ["O", 0.4024, 0.8285, 0.4072], ["Y", 0.916, 0.9727, 0.0407], ["O", 0.8351, 0.8094, 0.142], ["O", 0.6372, 0.8655, 0.3118], ["O", 0.0604, 0.8804, 0.126], ["O", 0.3596, 0.0896, 0.3773], ["O", 0.661, 0.6689, 0.4078], ["O", 0.7824, 0.293, 0.2938], ["O", 0.5866, 0.1479, 0.3082], ["O", 0.3026, 0.3185, 0.413], ["O", 0.0215, 0.3027, 0.3012], ["O", 0.5444, 0.0576, 0.054], ["O", 0.9898, 0.5777, 0.1304], ["O", 0.6165, 0.9734, 0.5486], ["O", 0.2732, 0.9763, 0.1675], ["O", 0.5365, 0.3945, 0.3688], ["O", 0.8738, 0.1952, 0.508], ["Y", 0.3626, 0.0725, 0.0359], ["O", 0.5381, 0.3258, 0.1284], ["Zn", 0.9913, 0.7337, 0.1297], ["Zn", 0.3162, 0.5907, 0.2462], ["Zn", 0.7409, 0.7255, 0.9204], ["O", 0.7947, 0.4539, 0.5904], ["O", 0.0401, 0.3599, 0.0549], ["Zn", 0.5083, 0.972, 0.6779], ["Zn", 0.3232, 0.8653, 0.2708], ["O", 0.4993, 0.5119, 0.958], ["O", 0.3079, 0.743, 0.1615], ["O", 0.0526, 0.5497, 0.8047], ["O", 0.5304, 0.5138, 0.6341], ["O", 0.3529, 0.6771, 0.8704], ["O", 0.7966, 0.3218, 0.0292], ["O", 0.1078, 0.7563, 0.454], ["Y", 0.4124, 0.5202, 0.7786], ["Y", 0.9156, 0.1413, 0.3255], ["O", 0.1264, 0.0471, 0.601], ["O", 0.0822, 0.0505, 0.3707], ["Zn", 0.2323, 0.272, 0.8519], ["O", 0.1269, 0.7144, 0.9692], ["Y", 0.4096, 0.4407, 0.5046], ["O", 0.818, 0.8686, 0.8969], ["Y", 0.9536, 0.2281, 0.9485], ["Y", 0.5176, 0.9941, 0.3892], ["Zn", 0.2092, 0.8362, 0.0481], ["Y", 0.6813, 0.1836, 0.1352], ["O", 0.0642, 0.8385, 0.7169], ["O", 0.7223, 0.5241, 0.1448], ["O", 0.8152, 0.058, 0.19], ["O", 0.3705, 0.2116, 0.9008], ["Y", 0.893, 0.5806, 0.7021], ["Zn", 0.6514, 0.4019, 0.6578], ["O", 0.555, 0.8582, 0.7878], ["Zn", 0.4014, 0.8234, 0.8173], ["Y", 0.8941, 0.4266, 0.1868], ["O", 0.7755, 0.1001, 0.9706]]}, "structure_after_r2scan": {"lattice_angstrom": [[11.467, -0.047, 0.197], [-0.047, 11.855, -0.073], [0.197, -0.073, 11.518]], "sites_fractional": [["Y", 0.9479, 0.3741, 0.4743], ["O", 0.3417, 0.3493, 0.6799], ["O", 0.2976, 0.9288, 0.9211], ["Y", 0.1684, 0.702, 0.7929], ["Zn", 0.7103, 0.2113, 0.8632], ["O", 0.8811, 0.9905, 0.6379], ["O", 0.2829, 0.5088, 0.1146], ["Zn", 0.585, 0.4626, 0.2286], ["O", 0.2936, 0.2354, 0.1421], ["O", 0.0237, 0.048, 0.8567], ["O", 0.0894, 0.2915, 0.5686], ["O", 0.3758, 0.0647, 0.6889], ["O", 0.6083, 0.2499, 0.572], ["O", 0.3515, 0.5949, 0.4071], ["Zn", 0.4954, 0.6913, 0.3707], ["Y", 0.4406, 0.6704, 0.0394], ["Zn", 0.9332, 0.92, 0.7779], ["O", 0.0843, 0.2799, 0.8069], ["Y", 0.3818, 0.373, 0.03], ["Y", 0.2006, 0.1683, 0.4588], ["O", 0.8919, 0.5263, 0.3685], ["Y", 0.7263, 0.8214, 0.4955], ["Y", 0.9991, 0.1629, 0.6775], ["Zn", 0.6575, 0.2744, 0.4055], ["Zn", 0.1206, 0.0158, 0.2078], ["Zn", 0.9891, 0.6375, 0.4528], ["O", 0.8417, 0.2222, 0.7586], ["Y", 0.4222, 0.2463, 0.2898], ["O", 0.6091, 0.3379, 0.8217], ["O", 0.7717, 0.5854, 0.8603], ["O", 0.6109, 0.7627, 0.0268], ["O", 0.2634, 0.4382, 0.8856], ["Y", 0.7399, 0.1154, 0.6167], ["Y", 0.2706, 0.7248, 0.5243], ["O", 0.2725, 0.5802, 0.6522], ["Zn", 0.1267, 0.2686, 0.1665], ["O", 0.5063, 0.6168, 0.2136], ["O", 0.8504, 0.7008, 0.5656], ["O", 0.0296, 0.5202, 0.5705], ["Y", 0.6815, 0.4548, 0.9646], ["Y", 0.6433, 0.963, 0.9223], ["O", 0.6162, 0.0911, 0.7766], ["Y", 0.1492, 0.4314, 0.6849], ["Y", 0.018, 0.9168, 0.5106], ["Y", 0.1208, 0.5255, 0.0047], ["Zn", 0.7877, 0.915, 0.2614], ["O", 0.2987, 0.8235, 0.6836], ["Y", 0.4719, 0.2185, 0.7268], ["O", 0.0276, 0.1295, 0.113], ["O", 0.8632, 0.9091, 0.4065], ["Zn", 0.7544, 0.5587, 0.4743], ["Y", 0.6884, 0.7032, 0.1956], ["Y", 0.2098, 0.9777, 0.7499], ["O", 0.3971, 0.8287, 0.4067], ["Y", 0.9183, 0.9745, 0.0369], ["O", 0.8356, 0.8085, 0.1334], ["O", 0.6338, 0.8601, 0.3123], ["O", 0.0615, 0.8861, 0.1219], ["O", 0.3593, 0.0947, 0.3841], ["O", 0.6566, 0.6639, 0.4066], ["O", 0.7837, 0.2906, 0.2875], ["O", 0.5878, 0.1462, 0.309], ["O", 0.3029, 0.3215, 0.4138], ["O", 0.0279, 0.3037, 0.306], ["O", 0.5418, 0.0622, 0.0534], ["O", 0.9888, 0.5808, 0.1356], ["O", 0.618, 0.9737, 0.5451], ["O", 0.281, 0.9786, 0.1727], ["O", 0.5385, 0.3909, 0.3715], ["O", 0.8767, 0.1935, 0.5018], ["Y", 0.3595, 0.0758, 0.0327], ["O", 0.5398, 0.3288, 0.1275], ["Zn", 0.9932, 0.7356, 0.1174], ["Zn", 0.3124, 0.5924, 0.2481], ["Zn", 0.7453, 0.729, 0.9231], ["O", 0.7959, 0.4535, 0.595], ["O", 0.0397, 0.3626, 0.0581], ["Zn", 0.5124, 0.9731, 0.6829], ["Zn", 0.3188, 0.8619, 0.2702], ["O", 0.4991, 0.512, 0.9567], ["O", 0.3032, 0.7422, 0.1604], ["O", 0.0514, 0.551, 0.8077], ["O", 0.5333, 0.5058, 0.6335], ["O", 0.3515, 0.678, 0.8726], ["O", 0.7968, 0.3208, 0.0259], ["O", 0.1039, 0.756, 0.4523], ["Y", 0.4121, 0.5211, 0.7807], ["Y", 0.9172, 0.148, 0.3149], ["O", 0.1332, 0.0488, 0.5965], ["O", 0.0762, 0.0508, 0.3668], ["Zn", 0.24, 0.2779, 0.8406], ["O", 0.1193, 0.7148, 0.973], ["Y", 0.4063, 0.4439, 0.5057], ["O", 0.818, 0.8724, 0.8956], ["Y", 0.9563, 0.2288, 0.9507], ["Y", 0.5146, 0.9944, 0.3893], ["Zn", 0.2111, 0.8362, 0.0458], ["Y", 0.6831, 0.184, 0.1336], ["O", 0.0659, 0.8351, 0.7134], ["O", 0.7235, 0.5244, 0.1451], ["O", 0.8122, 0.0543, 0.19], ["O", 0.3722, 0.2166, 0.9032], ["Y", 0.891, 0.5811, 0.7034], ["Zn", 0.6527, 0.3949, 0.6602], ["O", 0.5587, 0.8592, 0.7882], ["Zn", 0.4021, 0.8225, 0.8185], ["Y", 0.8925, 0.4312, 0.1893], ["O", 0.7784, 0.1005, 0.9702]]}, "run_times": ["r²SCAN and HSE06 on the channel's crystal in our DFT code (8 atoms): 52 s on 16 vCPUs (AMD EPYC).", "melt, quench and vibrations of the glass with PET-MAD, 6 runs (108 atoms): 1,004 to 2,085 s each on 4 vCPUs (AMD EPYC, Intel Xeon).", "r²SCAN relaxation of the glass in our DFT code, 6 runs (108 atoms): 96 to 757 s each on 16 vCPUs (AMD EPYC, Intel Xeon).", "levels of the glass in our DFT code, once with HSE06 and twice with dielectric-dependent PBE0, 6 runs (108 atoms): 250 to 491 s each on 16 vCPUs (AMD EPYC, Intel Xeon).", "melt and quench of the insulator on the channel with PET-MAD, 10 runs (261 atoms): 808 to 1,830 s each on 16 vCPUs (AMD EPYC, Intel Xeon).", "r²SCAN relaxation of the stack in our DFT code, 10 runs (261 atoms): 241 to 1,150 s each on 16 vCPUs (AMD EPYC, Intel Xeon)."]}